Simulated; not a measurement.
{"formula": "Sr3Ce2HfP6", "space_group": "C2/m", "property": "electric field gradients and quadrupole couplings", "method": {"name": "r²SCAN+rVV10", "program": "dft", "known_error": "In our tests on 74 crystals, 83 quadrupole couplings of various elements lay typically 10% from the measured ones, and within 25% four times in five, though small ones can be far off."}, "notes": ["The gradients are for atoms at rest. Vzz is the tensor's principal value of largest size. A coupling is the size of eQVzz/h, for the isotope's tabulated quadrupole moment Q (Stone, IAEA, INDC(NDS)-0833, 2021). A site's number counts its element's sites in the structure's order.", "Spin–orbit coupling is left out, which can move the gradients at and beside Ce and Hf. In our tests it moved some heavy elements' by next to nothing, and Bi's in Bi₂Se₃ by over half.", "The remaining notes are on the crystal's structure and ground state.", "r²SCAN leaves the 4f electron of trivalent Ce at the Fermi level, which can make an insulator a metal. A partly filled 4f shell has several states in r²SCAN, and a calculation can end in one that is up to 0.1 eV per atom above the lowest."], "caution": "The crystal's structure or ground state is in some doubt; see the notes after the results.", "values": {"sites": {"Sr1": {"Vzz_1e21_V_per_m2": 3.3, "asymmetry": 0.72, "isotope": "87Sr", "quadrupole_coupling_size_MHz": 24.4, "highest_NQR_line_MHz": 3.89}, "Sr2": {"Vzz_1e21_V_per_m2": -2.52, "asymmetry": 0.47, "isotope": "87Sr", "quadrupole_coupling_size_MHz": 18.6, "highest_NQR_line_MHz": 3.04}, "Ce": {"Vzz_1e21_V_per_m2": null}, "Hf": {"Vzz_1e21_V_per_m2": 1.25, "asymmetry": 0.11, "Vzz_axis": "at 56° to its shortest bond (to P)", "isotope": "177Hf", "quadrupole_coupling_size_MHz": 102, "highest_NQR_line_MHz": 21.9}, "P1": {"Vzz_1e21_V_per_m2": 1.12, "asymmetry": 0.6}, "P2": {"Vzz_1e21_V_per_m2": 1.1, "asymmetry": 0.64}}}, "structure": {"cell": {"a": 7.104, "b": 12.306, "c": 7.289, "beta": 109}, "sites": [["Sr", "2a", 0, 0, 0], ["Sr", "4g", 0, 0.3315, 0], ["Ce", "4h", 0, 0.1663, 0.5], ["Hf", "2d", 0, 0.5, 0.5], ["P", "4i", 0.2531, 0, 0.7149], ["P", "8j", 0.2309, 0.3405, 0.7144]], "relaxed_in": "r²SCAN+rVV10", "starting_structure": "a calculated one from the Alexandria database"}, "ground_state": {"method": "r²SCAN+rVV10", "program": "dft", "energy_above_hull_meV_per_atom": 10, "magnetic_order": "none"}, "notes_on_the_results": {"notes": ["In 10²¹ V/m², Vzz comes out as +4.85 (asymmetry 0.02) at Ce. That isn't given as a value, since the f shell may be partly filled, and this calculation can't be relied on for which of its orbitals are filled.", "The remaining notes are on the crystal's structure and ground state.", "At its size, the gap in r²SCAN+rVV10 is typically 20 to 40% too narrow, by our tests, and can be under half the real one.", "Its Ce comes out tetravalent, with no moment, which is doubtful in a compound without N, O, F or Cl: in our tests Ce was trivalent in all 30 such compounds that had a gap and a measured structure, though most of their formulas ask for that. So the real crystal, if it exists, may have moments on Ce, and then a narrower gap or none, whatever the method's usual error."]}, "run_times": {"this_property": ["r²SCAN+rVV10 single point with electric field gradients (12 atoms, 135 k-points): 21 s on 16 vCPUs (Intel Xeon)."]}}